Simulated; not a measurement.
{"formula": "Ag2GeTeO6", "space_group": "R3", "property": "elastic stiffness", "method": {"name": "r²SCAN, from the stresses under strains of about 1% with the atoms relaxed, at 0 K", "program": "dft", "known_error": "In our tests of r²SCAN on semiconductors and insulators without moments, the bulk modulus was typically 6% from the measured one (167 crystals), and the shear modulus 4%, mostly too high (57)."}, "notes": ["The constants are the independent ones, in Voigt's notation, with x along a and y in the plane of a and b.", "The values leave out spin–orbit coupling.", "The remaining notes are on the crystal's structure and ground state.", "r²SCAN puts Cu's and Ag's filled d levels too high, so such a compound's gap is typically 0.8 to 1.5 eV too narrow, and can close."], "values": {"bulk_modulus_GPa": null, "shear_modulus_GPa": null, "young_modulus_GPa": null, "poisson_ratio": null, "elastically_stable": null, "elastic_constants_GPa": {"C11": 223, "C12": 110, "C13": 68.5, "C33": 149, "C44": 0.5, "C14": 5.7, "C15": 0.7}, "density_g_per_cm3": 6.6}, "structure": {"cell": {"a": 5.115, "c": 17.043}, "sites": [["Ag", "3a", 0, 0, 0], ["Ag", "3a", 0, 0, 0.2862], ["Ge", "3a", 0, 0, 0.4788], ["Te", "3a", 0, 0, 0.8062], ["O", "9b", 0.0096, 0.3891, 0.0786], ["O", "9b", 0.0504, 0.7169, 0.5388]], "relaxed_in": "r²SCAN", "starting_structure": "a calculated one, made by putting other elements into a structure from the Materials Project or the Crystallography Open Database and relaxing it with the learned potential PET-OMat"}, "ground_state": {"method": "r²SCAN", "program": "dft", "energy_above_hull_meV_per_atom": 0, "magnetic_order": "none"}, "notes_on_the_results": {"notes": ["No moduli are given, since the strain ε₄ costs too little to tell whether the crystal is mechanically stable."]}, "run_times": {"this_property": ["r²SCAN relaxation in a fixed cell for the elastic constants, 3 runs (10 atoms, 448 k-points, 5 steps): 2.3 to 3.2 min each on 4 vCPUs (Intel Xeon), summing to 8.3 min.", "r²SCAN relaxation in a fixed cell for the elastic constants (10 atoms, 448 k-points, 5 steps): 5 s on one H100 GPU.", "r²SCAN relaxation in a fixed cell for the elastic constants (10 atoms, 448 k-points, 4 steps): 12 s on 16 vCPUs (Intel Xeon).", "Together these used 37 vCPU-minutes and 5 s of an H100."]}}